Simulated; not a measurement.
{"formula": "CeOs4Sb12", "space_group": "Im-3", "property": "Mössbauer parameters", "of": {"nucleus": "189Os"}, "method": {"name": "r²SCAN", "program": "dft", "known_error": "In our tests its isomer shifts missed 5 measured ones by 0.18 mm/s on average, of a range of 5.3."}, "notes": ["The parameters are for atoms at rest. They are calculated with harder PAW data than usual. Velocities are for the γ ray of 36.2 keV. The coupling is eQVzz, for the ground level's tabulated quadrupole moment Q of +860 mb (Stone, IAEA, INDC(NDS)-0833, 2021).", "The hyperfine field rests on the calculated magnetic order, leaves out its orbital and dipolar parts, which can be as large, and isn't given as a value. It has hardly been tested at this nucleus, and may be several times off.", "The isomer shift is against a source of ¹⁸⁹Ir, from the density at the nucleus by a straight line that is fitted to the measured shifts of 5 sites. So few sites, none of them in an alloy, make the known error itself unsure, and three of them are complex ions, which we calculated in salts of our own choice. We haven't compared this nucleus's calculated couplings with measured ones.", "Spin–orbit coupling is left out, which can move the gradients at and beside Ce, Os and Sb. In our tests it moved some heavy elements' by next to nothing, and Bi's in Bi₂Se₃ by over half.", "The gradients are those of the magnetic state, whose order, uneven filling of the orbitals or slight distortion can give a site a gradient or an asymmetry that the structure's symmetry forbids.", "The remaining notes are on the crystal's structure and ground state.", "r²SCAN leaves the 4f electron of trivalent Ce at the Fermi level, which can make an insulator a metal. A partly filled 4f shell has several states in r²SCAN, and a calculation can end in one that is up to 0.1 eV per atom above the lowest.", "r²SCAN can give a metal moments that are too large, or that the real one lacks, and can choose the wrong order."], "caution": "The crystal's structure or ground state is in some doubt; see the notes after the results.", "structure": {"cell": {"a": 9.356}, "sites": [["Ce", "2a", 0, 0, 0], ["Os", "8c", 0.25, 0.25, 0.25], ["Sb", "24g", 0, 0.1565, 0.3393]], "relaxed_in": "r²SCAN", "starting_structure": "a calculated one from the Materials Project"}, "values": {"sites": {"Os": {"isomer_shift_mm_per_s": 0.77, "contact_hyperfine_field_T": null}}}, "ground_state": {"method": "r²SCAN", "program": "dft", "energy_above_hull_meV_per_atom": 0, "magnetic_order": "ferrimagnetic", "kind_of_order_is_decided_in_this_method": false}, "notes_on_the_results": {"notes": ["At Os the calculation gives a contact hyperfine field of −4.3 T, counted as positive along the crystal's net spin moment.", "By Löwdin's projections, Os's d orbitals hold 7.35 electrons, and dxy + dx²−y² − (dxz + dyz)/2 − dz² is +0.08, with z along the axis of Vzz. These counts move charge from anions to cations, so they compare only between sites with like neighbours, and to about 0.03 electron. A positive imbalance makes Vzz more positive, but uneven p orbitals, which aren't counted, often outweigh it.", "The remaining notes are on the crystal's structure and ground state.", "The magnetic order is undecided, since the states that were compared may fill their orbitals differently."]}, "run_times": {"this_property": ["r²SCAN single point with electric field gradients (17 atoms, 8×8×8 k-mesh, spin-polarised, 800 eV cutoff): 18 min on 32 vCPUs (AMD EPYC).", "r²SCAN single point with electric field gradients, 2 runs (17 atoms, 6×6×6 k-mesh, spin-polarised, 800 eV cutoff): 3.7 to 30 min each on 16 vCPUs (AMD EPYC).", "r²SCAN single point (17 atoms, 6×6×6 k-mesh, spin-polarised): 5.4 min on 16 vCPUs (AMD EPYC).", "Together these used 20 vCPU-hours."]}}